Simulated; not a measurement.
{"formula": "Cs2HgTe2", "space_group": "I4/mmm", "property": "electric field gradients and quadrupole couplings", "method": {"name": "r²SCAN+rVV10", "program": "dft", "known_error": "These runs use's own PAW data, which differ from the ground state's."}, "notes": ["The gradients are for atoms at rest. Vzz is the tensor's principal value of largest size. A coupling is the size of eQVzz/h, for the isotope's tabulated quadrupole moment Q (Stone, IAEA, INDC(NDS)-0833, 2021).", "Spin–orbit coupling is left out, which can move the gradients at and beside Hg and Te. In our tests it moved some heavy elements' by next to nothing, and Bi's in Bi₂Se₃ by over half.", "We haven't compared a gradient at Hg with measurement, so the known error doesn't cover it.", "The remaining notes are on the crystal's structure and ground state.", "The gap in r²SCAN+rVV10 is typically 20 to 30% too narrow, by our tests.", "With spin–orbit coupling a gap in r²SCAN+rVV10 is usually too narrow, so it needn't be nearer the real one than the gap without."], "caution": "The crystal's structure or ground state is in some doubt; see the notes after the results.", "values": {"sites": {"Cs": {"Vzz_1e21_V_per_m2": 11.1, "asymmetry": 0.0, "isotope": "133Cs", "quadrupole_coupling_size_MHz": 0.922, "highest_NQR_line_MHz": 0.198}, "Hg": {"Vzz_1e21_V_per_m2": -68.1, "asymmetry": 0.0, "Vzz_axis": "along c (towards a neighbouring Te)", "isotope": "201Hg", "quadrupole_coupling_size_MHz": 637, "highest_NQR_line_MHz": 318}, "Te": {"Vzz_1e21_V_per_m2": 52.0, "asymmetry": 0.0}}}, "structure": {"cell": {"a": 5.493, "c": 18.121}, "sites": [["Cs", "4e", 0, 0, 0.3516], ["Hg", "2a", 0, 0, 0], ["Te", "4e", 0, 0, 0.1437]], "relaxed_in": "r²SCAN+rVV10", "starting_structure": "a calculated one, made by putting other elements into a structure from the Materials Project or the Crystallography Open Database and relaxing it with the learned potential PET-OMat"}, "ground_state": {"method": "r²SCAN+rVV10", "program": "dft", "energy_above_hull_meV_per_atom": 80, "magnetic_order": "none"}, "notes_on_the_results": {"notes": ["The remaining notes are on the crystal's structure and ground state.", "The crystal lies 80 meV per atom above another structure of this formula, one from our own calculations in space group Ibam."]}, "run_times": {"this_property": ["r²SCAN+rVV10 single point with electric field gradients (5 atoms, 147 k-points): 9 s on 4 vCPUs (Intel Xeon)."]}}